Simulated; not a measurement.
{"series": "Sn adatoms on Si(100), with different endings", "what_changes": "the surface's ending", "about": "These values are gathered from the members' own records, and the series may have further members that aren't given here. A pair of members is compared in the methods that have both. The methods disagree on it if two put it in opposite orders, each by more than any stated margin, and it's otherwise too close to tell if one is within that margin. Signs are counted likewise. A percentage is null where the mean size is within the margin. Agreement between methods doesn't show that they're right.", "quantities": [{"quantity": "barrier for hopping, in the easiest direction, in eV", "methods_and_checks": ["Plane-wave PAW in the DFT code. Sites and paths were searched on a learned potential that was corrected to each member's first method, and were converged in every semilocal one, while any hybrid's values are single points. A barrier for hopping is the highest saddle on the lowest route that was found from the adatom's lowest site to a copy of it, less that site's energy. On flat faces, mostly of metals, r²SCAN+rVV10's barriers have a median error of 26% against 87 measurements, which misses our mark of 20%. Only 9 of them weren't on metals."], "members": [{"member": "Si(100)-(2×1), with one Cl on each dimer atom", "note": "Its own record lists a doubt, and the adatom is only metastable on the surface. A rearranged structure has an adsorption energy of -2.33 eV in r²SCAN+rVV10.", "r²SCAN+rVV10": 0.7, "rev-vdW-DF2": 0.793, "PBEsol": 0.967, "HSE06": 0.683}, {"member": "Si(100)-(2×1), with one H on each dimer atom", "note": "Its own record lists a doubt. The search's lowest site opens no bond of the surface's caps. A separate start, with the atom inside one of the surface's bonds to H, ended with one Si–H bond open, 0.50 eV higher in r²SCAN+rVV10. That is only a local minimum, and other such structures, which can be far lower, weren't sought.", "r²SCAN+rVV10": 1.581, "rev-vdW-DF2": 1.611, "PBEsol": 1.24, "HSE06": 1.592}, {"member": "Si(100)-(2×1), with one OH and one H on each dimer, and every OH on the same side of the row", "note": "Its own record lists a doubt, and the adatom is only metastable on the surface. The search's lowest site opens no bond of the surface's caps. A separate start, with the atom inside one of the surface's bonds to H, ended with one O–H bond open, 0.17 eV lower in r²SCAN+rVV10. So any barriers are those of a metastable adatom, and the barrier to that reaction wasn't calculated. Any adsorption energy in this series is that of the opened structure.", "r²SCAN+rVV10": 1.363, "HSE06": 1.402}], "agreement": {"margin": 0.02, "all methods": {"on_each_member's_sign": {"agree": 3, "disagree": 0}, "on_each_pair's_order": {"agree": 3, "disagree": 0}}, "HSE06 against r²SCAN+rVV10": {"on_each_member's_sign": {"agree": 3, "disagree": 0}, "on_each_pair's_order": {"agree": 3, "disagree": 0}, "mean_difference": 0.011, "mean_absolute_difference_as_percent_of_the_mean_size": 1.8, "mean_absolute_difference_in_changes_between_members_as_percent_of_their_mean_size": 6.4}, "rev-vdW-DF2 against r²SCAN+rVV10": {"on_each_member's_sign": {"agree": 2, "disagree": 0}, "on_each_pair's_order": {"agree": 1, "disagree": 0}, "mean_difference": 0.0615, "mean_absolute_difference_as_percent_of_the_mean_size": 5.4, "mean_absolute_difference_in_changes_between_members_as_percent_of_their_mean_size": 7.2}, "PBEsol against r²SCAN+rVV10": {"on_each_member's_sign": {"agree": 2, "disagree": 0}, "on_each_pair's_order": {"agree": 1, "disagree": 0}, "mean_difference": -0.037, "mean_absolute_difference_as_percent_of_the_mean_size": 26.7, "mean_absolute_difference_in_changes_between_members_as_percent_of_their_mean_size": 69.0}}}, {"quantity": "barrier for hopping, in any other direction, in eV", "methods_and_checks": ["Plane-wave PAW in the DFT code. Sites and paths were searched on a learned potential that was corrected to each member's first method, and were converged in every semilocal one, while any hybrid's values are single points. A barrier for hopping is the highest saddle on the lowest route that was found from the adatom's lowest site to a copy of it, less that site's energy. On flat faces, mostly of metals, r²SCAN+rVV10's barriers have a median error of 26% against 87 measurements, which misses our mark of 20%. Only 9 of them weren't on metals."], "members": [{"member": "Si(100)-(2×1), with one Cl on each dimer atom", "note": "Its own record lists a doubt, and the adatom is only metastable on the surface. A rearranged structure has an adsorption energy of -2.33 eV in r²SCAN+rVV10.", "r²SCAN+rVV10": 0.751, "rev-vdW-DF2": 0.842, "PBEsol": 1.008, "HSE06": 0.752}, {"member": "bare Si(100), with buckled dimers (p(2×2))", "note": "Its own record lists a doubt.", "r²SCAN+rVV10": 0.46, "PBEsol": 0.504, "HSE06": 0.5}], "agreement": {"margin": 0.02, "all methods": {"on_each_member's_sign": {"agree": 2, "disagree": 0}, "on_each_pair's_order": {"agree": 1, "disagree": 0}}, "PBEsol against r²SCAN+rVV10": {"on_each_member's_sign": {"agree": 2, "disagree": 0}, "on_each_pair's_order": {"agree": 1, "disagree": 0}, "mean_difference": 0.15, "mean_absolute_difference_as_percent_of_the_mean_size": 24.9, "mean_absolute_difference_in_changes_between_members_as_percent_of_their_mean_size": 73.2}, "HSE06 against r²SCAN+rVV10": {"on_each_member's_sign": {"agree": 2, "disagree": 0}, "on_each_pair's_order": {"agree": 1, "disagree": 0}, "mean_difference": 0.0205, "mean_absolute_difference_as_percent_of_the_mean_size": 3.4, "mean_absolute_difference_in_changes_between_members_as_percent_of_their_mean_size": 13.4}}}, {"quantity": "adsorption energy, in eV", "methods_and_checks": ["Plane-wave PAW in the DFT code. Sites and paths were searched on a learned potential that was corrected to each member's first method, and were converged in every semilocal one, while any hybrid's values are single points. An adsorption energy is from the clean slab and the free atom, and is negative where the atom binds. Against 26 measured adsorption energies of metal atoms, nearly all on metals, r²SCAN+rVV10's median error is 26% (0.53 eV; always guessing the measured median gives 15%), and it binds too strongly in 21. That misses our mark of 10%."], "members": [{"member": "Si(100)-(2×1), with one Cl on each dimer atom", "note": "Its own record lists a doubt, and the adatom is only metastable on the surface. A rearranged structure has an adsorption energy of -2.33 eV in r²SCAN+rVV10.", "r²SCAN+rVV10": -1.335, "rev-vdW-DF2": -1.541, "PBEsol": -1.906, "HSE06+D3(BJ)": -1.468}, {"member": "Si(100)-(2×1), with one H on each dimer atom", "note": "Its own record lists a doubt. The search's lowest site opens no bond of the surface's caps. A separate start, with the atom inside one of the surface's bonds to H, ended with one Si–H bond open, 0.50 eV higher in r²SCAN+rVV10. That is only a local minimum, and other such structures, which can be far lower, weren't sought.", "r²SCAN+rVV10": -2.167, "rev-vdW-DF2": -2.189, "PBEsol": -2.287, "HSE06+D3(BJ)": -2.341}, {"member": "Si(100)-(2×1), with one OH and one H on each dimer, and every OH on the same side of the row", "note": "Its own record lists a doubt, and the adatom is only metastable on the surface. The search's lowest site opens no bond of the surface's caps. A separate start, with the atom inside one of the surface's bonds to H, ended with one O–H bond open, 0.17 eV lower in r²SCAN+rVV10. So any barriers are those of a metastable adatom, and the barrier to that reaction wasn't calculated. Any adsorption energy in this series is that of the opened structure.", "r²SCAN+rVV10": -2.269, "rev-vdW-DF2": -2.274, "PBEsol": -2.332}, {"member": "bare Si(100), with buckled dimers (p(2×2))", "note": "Its own record lists a doubt.", "r²SCAN+rVV10": -3.484, "rev-vdW-DF2": -3.315, "PBEsol": -3.552, "HSE06+D3(BJ)": -3.474}], "agreement": {"margin": 0.02, "all methods": {"on_each_member's_sign": {"agree": 4, "disagree": 0}, "on_each_pair's_order": {"agree": 6, "disagree": 0}}, "rev-vdW-DF2 against r²SCAN+rVV10": {"on_each_member's_sign": {"agree": 4, "disagree": 0}, "on_each_pair's_order": {"agree": 6, "disagree": 0}, "mean_difference": -0.016, "mean_absolute_difference_as_percent_of_the_mean_size": 4.3, "mean_absolute_difference_in_changes_between_members_as_percent_of_their_mean_size": 17.4}, "PBEsol against r²SCAN+rVV10": {"on_each_member's_sign": {"agree": 4, "disagree": 0}, "on_each_pair's_order": {"agree": 6, "disagree": 0}, "mean_difference": -0.205, "mean_absolute_difference_as_percent_of_the_mean_size": 8.9, "mean_absolute_difference_in_changes_between_members_as_percent_of_their_mean_size": 24.1}, "HSE06+D3(BJ) against r²SCAN+rVV10": {"on_each_member's_sign": {"agree": 3, "disagree": 0}, "on_each_pair's_order": {"agree": 3, "disagree": 0}, "mean_difference": -0.099, "mean_absolute_difference_as_percent_of_the_mean_size": 4.5, "mean_absolute_difference_in_changes_between_members_as_percent_of_their_mean_size": 8.6}}}]}